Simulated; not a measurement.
{"formula": "BaB2Se4", "space_group": "Cc", "property": "electric field gradients and quadrupole couplings", "method": {"name": "r²SCAN+rVV10", "program": "dft", "known_error": "In our tests on 74 crystals, 83 quadrupole couplings of various elements lay typically 10% from the measured ones, and within 25% four times in five, though small ones can be far off."}, "notes": ["The gradients are for atoms at rest. Vzz is the tensor's principal value of largest size. A coupling is the size of eQVzz/h, for the isotope's tabulated quadrupole moment Q (Stone, IAEA, INDC(NDS)-0833, 2021). A site's number counts its element's sites in the structure's order.", "The remaining notes are on the crystal's structure and ground state.", "The gap in r²SCAN+rVV10 is typically 20 to 30% too narrow, by our tests."], "caution": "Some of these results are doubtful; see the notes after them.", "structure": {"cell": {"a": 6.927, "b": 16.517, "c": 6.38, "beta": 112.34}, "sites": [["Ba", "4a", 0, 0.1556, 0], ["B", "4a", 0.0821, 0.4798, 0.9101], ["B", "4a", 0.3109, 0.1352, 0.588], ["Se", "4a", 0.105, 0.2191, 0.5301], ["Se", "4a", 0.2712, 0.4854, 0.7311], ["Se", "4a", 0.3088, 0.0475, 0.7906], ["Se", "4a", 0.4904, 0.1399, 0.4133]], "relaxed_in": "r²SCAN+rVV10", "starting_structure": "a guess, made by putting other elements into another crystal's structure, and relaxing or resizing it with learned potentials"}, "values": {"sites": {"Ba": {"Vzz_1e21_V_per_m2": -6.39, "asymmetry": 0.29, "isotope": "137Ba", "quadrupole_coupling_size_MHz": 36.5, "highest_NQR_line_MHz": 18.5}, "B1": {"Vzz_1e21_V_per_m2": -0.28, "asymmetry": 0.94, "Vzz_axis": "at 32° to its shortest bond (to Se)", "isotope": "11B", "quadrupole_coupling_size_MHz": 0.277, "highest_NQR_line_MHz": 0.158}, "B2": {"Vzz_1e21_V_per_m2": 2.21, "asymmetry": 0.27, "Vzz_axis": "at 88° to its shortest bond (to Se)", "isotope": "11B", "quadrupole_coupling_size_MHz": 2.17, "highest_NQR_line_MHz": 1.1}, "Se1": {"Vzz_1e21_V_per_m2": 18.4, "asymmetry": 0.74}, "Se2": {"Vzz_1e21_V_per_m2": -29.0, "asymmetry": 0.71}, "Se3": {"Vzz_1e21_V_per_m2": 23.3, "asymmetry": 0.91}, "Se4": {"Vzz_1e21_V_per_m2": -18.6, "asymmetry": 1.0}}}, "ground_state": {"method": "r²SCAN+rVV10", "program": "dft", "energy_above_hull_meV_per_atom": 0, "magnetic_order": "none"}, "notes_on_the_results": {"notes": ["By Löwdin's projections, B1's p orbital along the axis of Vzz holds 0.80 electrons, and the two across it 0.78 each on average; B2's p orbital along the axis of Vzz holds 0.64 electrons, and the two across it 0.85 each on average. These counts move charge from anions to cations, so they compare only between sites with like neighbours, and to about 0.03 electron. In our tests such counts followed large changes of a gradient, but not always those of about 10%.", "Where the asymmetry is near 1, Vzz's sign and axis say little."]}, "run_times": {"this_property": ["r²SCAN+rVV10 single point with electric field gradients (14 atoms, 120 k-points): 25 s on 16 vCPUs (AMD EPYC).", "r²SCAN+rVV10 single point (14 atoms, 120 k-points): 27 s on 16 vCPUs (AMD EPYC).", "Together these used 14 vCPU-minutes."]}}